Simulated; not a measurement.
{"formula": "Ta13Mo3", "space_group": "Amm2", "property": "relaxed structure and formation energy", "method": {"name": "r²SCAN", "program": "dft", "known_error": "On alloys and other crystals with few anions or none in our tests, it missed measured formation enthalpies by 0.05 eV per atom and volumes by 1.5% on average. Its competing phases and elements may have used any of our builds. Put on one zero, their energies agreed within 0.13 meV per atom in nine of ten, but about one magnetic run in fifty ended in another state."}, "notes": ["A learned potential took the relaxation's first steps, and DFT finished it. No distortion of lower symmetry was looked for, except any that an order of spins or orbitals brings, so the crystal may be unstable against one.", "The values with spin–orbit coupling rest on a further run, with no atom moved. All the others leave it out.", "The hull is built from a list of measured and predicted phases of these elements, in the same method. Most of those were relaxed by a learned potential and then loosely by DFT, which in a few left the potential's cell as it was.", "In our tests the cohesive energies of 22 transition metals missed by 0.4 eV per atom on average, and a compound carries its elements' errors in proportion.", "The states at the Fermi level are averaged over about 0.1 eV.", "A label such as Ta1 counts that element's sites, in the structure's order.", "The formation energy is relative to bcc Ta and bcc Mo.", "Our list of phases has no other structure of this formula, so none was compared."], "structure": {"cell": {"a": 6.521, "b": 9.2, "c": 9.355}, "sites": [["Ta", "2a", 0, 0, 0], ["Ta", "2a", 0, 0, 0.492], ["Ta", "2b", 0.5, 0, 0.0022], ["Ta", "4c", 0.2529, 0, 0.7456], ["Ta", "4d", 0, 0.2419, 0.2466], ["Ta", "4e", 0.5, 0.2415, 0.2478], ["Ta", "8f", 0.2537, 0.2452, 0.4978], ["Mo", "2b", 0.5, 0, 0.497], ["Mo", "4c", 0.2512, 0, 0.2477]], "relaxed_in": "r²SCAN", "before_relaxation": {"source": "a calculated one from the Alexandria database", "space_group": "Amm2", "cell": {"a": 6.546, "b": 9.247, "c": 9.372}, "sites": [["Ta", "2a", 0, 0, 0], ["Ta", "2a", 0, 0, 0.4925], ["Ta", "2b", 0.5, 0, 0.0022], ["Ta", "4c", 0.2523, 0, 0.7462], ["Ta", "4d", 0, 0.2431, 0.247], ["Ta", "4e", 0.5, 0.2425, 0.2479], ["Ta", "8f", 0.2533, 0.2459, 0.498], ["Mo", "2b", 0.5, 0, 0.497], ["Mo", "4c", 0.2511, 0, 0.2481]]}}, "values": {"formation_energy_eV_per_atom": -0.057, "energy_above_hull_meV_per_atom": 39, "cohesive_energy_eV_per_atom": 7.58, "band_gap_eV": 0.0, "states_at_fermi_level_per_eV_per_atom": 1.09, "unenhanced_sommerfeld_coefficient_mJ_per_K2_per_mol_of_atoms": 2.56, "density_g_per_cm3": 15.62, "volume_Å3_per_atom": 17.54, "magnetic_order": "none", "formation_energy_with_spin_orbit_eV_per_atom": -0.06, "band_gap_with_spin_orbit_eV": 0.0, "states_at_fermi_level_with_spin_orbit_per_eV_per_atom": 1.11, "dimensions_of_bonding": 3, "is_polar": true, "nearest_neighbours_Å": {"Ta–Mo": 2.75}, "neighbours": {"Ta1, Ta3 and Ta5": "2 Mo at 2.76 to 2.84 Å and 12 Ta at 2.84 to 3.36 Å", "Ta2 and Ta6": "10 Ta at 2.80 to 3.36 Å and 4 Mo (2 at 2.75 to 2.81 and 2 at 3.22 to 3.34 Å)", "Ta4": "1 Mo at 2.83 Å and 13 Ta at 2.87 to 3.33 Å", "Ta7": "3 Mo (1 at 2.77, 1 at 3.25 and 1 at 3.31 Å) and 11 Ta at 2.80 to 3.33 Å", "Mo1": "12 Ta (6 at 2.77 to 2.83 and 6 at 3.22 to 3.34 Å) and 2 Mo at 2.84 Å", "Mo2": "11 Ta (7 at 2.75 to 2.84 and 4 at 3.25 to 3.31 Å) and 3 Mo (1 at 2.84, 1 at 3.24 and 1 at 3.28 Å)"}, "lowest_mixture_of_other_formulas": [{"formula": "Ta5Mo2", "space_group": "C2/m", "share_of_atoms": 0.656, "formation_energy_eV_per_atom": -0.141, "structure_is_from": "Alexandria"}, {"formula": "Ta", "space_group": "P-42_1m", "share_of_atoms": 0.344, "formation_energy_eV_per_atom": -0.01, "lies_below_the_elements_reference": true, "structure_is_from": "the Materials Project"}], "energy_above_that_mixture_meV_per_atom": 39}, "notes_on_the_results": {"notes": ["The relaxed crystal is itself among the listed phases, one from Alexandria.", "No lower state came from starting with parallel or opposed spins."]}, "run_times": {"relaxation_and_ground_state": ["The learned potential PET-MAD, first guess at the structure, which DFT may not use (16 atoms): 16 s on 4 vCPUs (AMD EPYC).", "r²SCAN single point, 2 runs (16 atoms): 32 s (32 k-points, spin-polarised) and 63 s (128 k-points, light settings) on 4 vCPUs (Intel Xeon).", "r²SCAN single point, 22 runs (16 atoms): from 12 s to 36 s (both of those: 128 k-points, spin-polarised, light settings) on 16 vCPUs, summing to 7.4 min.", "r²SCAN relaxation, 2 runs (16 atoms): 25 s (320 k-points, 4 steps) and 31 s (128 k-points, 6 steps) on 16 vCPUs.", "r²SCAN single point with band energies (16 atoms, 150 k-points, bands at 140 k-points): 46 s on 16 vCPUs (Intel Xeon).", "r²SCAN single point with density of states (16 atoms, 105 k-points, 840-point k-mesh for the density of states): 34 s on 16 vCPUs (Intel Xeon).", "r²SCAN+SOC single point with density of states (16 atoms, 105 k-points, 840-point k-mesh for the density of states): 2.8 min on 16 vCPUs (Intel Xeon).", "Together these used 3.4 vCPU-hours."]}}